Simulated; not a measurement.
{"formula": "Cs4GeBr6", "space_group": "R-3c", "property": "relaxed structure and formation energy", "method": {"name": "r²SCAN+rVV10", "program": "dft"}, "notes": ["A learned potential took the relaxation's first steps, and DFT finished it. No distortion of lower symmetry was looked for, except any that an order of spins or orbitals brings, so the crystal may be unstable against one.", "The hull is built from a list of measured and predicted phases of these elements, in the same method. Most of those were relaxed by a learned potential and then loosely by DFT, which in a few left the potential's cell as it was.", "A label such as Cs1 counts that element's sites, in the structure's order.", "The formation energy is relative to bcc Cs, diamond Ge and solid Br₂.", "Our list of phases has no other structure of this formula, so none was compared.", "The gap of a halide in r²SCAN+rVV10 is typically 25 to 35% too narrow, by our tests."], "structure": {"cell": {"a": 13.378, "c": 17.118}, "sites": [["Cs", "6a", 0, 0, 0.25], ["Cs", "18e", 0.3711, 0, 0.25], ["Ge", "6b", 0, 0, 0], ["Br", "36f", 0.0248, 0.1851, 0.4039]], "relaxed_in": "r²SCAN+rVV10", "before_relaxation": {"source": "a guess, made by putting other elements into another crystal's structure, and relaxing or resizing it with learned potentials", "space_group": "R-3c", "cell": {"a": 13.631, "c": 17.113}, "sites": [["Cs", "6a", 0, 0, 0.25], ["Cs", "18e", 0.3701, 0, 0.25], ["Ge", "6b", 0, 0, 0], ["Br", "36f", 0.0236, 0.1825, 0.404]]}}, "values": {"formation_energy_eV_per_atom": -1.668, "energy_above_hull_meV_per_atom": 18, "cohesive_energy_eV_per_atom": 3.13, "band_gap_eV": 3.74, "gap_is_direct": true, "least_direct_gap_eV": 3.74, "density_g_per_cm3": 4.07, "volume_Å3_per_atom": 40.2, "magnetic_order": "none", "dimensions_of_bonding": 3, "is_polar": false, "nearest_neighbours_Å": {"Ge–Br": 2.85, "Cs–Br": 3.52}, "neighbours": {"Cs1": "6 Br at 3.52 Å [distorted CsBr₆ trigonal prism]", "Cs2": "8 Br at 3.61 to 3.75 Å", "Ge": "6 Br at 2.85 Å [GeBr₆ octahedron]", "Br": "1 Ge at 2.85 Å and 5 Cs at 3.52 to 3.75 Å"}, "lowest_mixture_of_other_formulas": [{"formula": "CsBr", "space_group": "Pm-3m", "share_of_atoms": 0.545, "formation_energy_eV_per_atom": -2.06, "structure_is_from": "the Materials Project"}, {"formula": "CsGeBr3", "space_group": "R3m", "share_of_atoms": 0.455, "formation_energy_eV_per_atom": -1.239, "structure_is_from": "the Materials Project"}], "energy_above_that_mixture_meV_per_atom": 18}, "notes_on_the_results": {"notes": ["The relaxed crystal is itself among the listed phases, one built by analogy with a form of Cs₄PbBr₆.", "No moments survive from a start with parallel spins.", "The band gap is direct, at Γ."], "on_the_method": {"known_error": "On compounds with a large volume per atom in our tests, it missed measured formation enthalpies by 0.06 eV per atom and volumes by 1.7% on average. Its competing phases and elements may have used any of our builds. Put on one zero, their energies agreed within 0.13 meV per atom in nine of ten, but about one magnetic run in fifty ended in another state."}}, "run_times": {"relaxation_and_ground_state": ["The learned potential PET-MAD, first guess at the structure, which DFT may not use (22 atoms): 9 s on 4 vCPUs (AMD EPYC).", "r²SCAN+rVV10 single point (22 atoms, 3×3×3 k-mesh, spin-polarised): 11 s on 16 vCPUs (AMD EPYC).", "r²SCAN+rVV10 relaxation, 2 runs (22 atoms): 15 s (3×3×3 k-mesh, 5 steps) and 17 s (54 k-points, 2 steps) on 16 vCPUs (Intel Xeon).", "r²SCAN+rVV10 single point with band energies, 2 runs (22 atoms, 3×3×3 k-mesh): 10 s (bands at 3 k-points) and 21 s (bands at 24 k-points) on 16 vCPUs (Intel Xeon).", "Together these used 20 vCPU-minutes."]}}